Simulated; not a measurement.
{"formula": "Ce2Co3Si5", "space_group": "Ibam", "property": "magnetic moments under pressure", "method": {"name": "r²SCAN, from cells of slightly less and more volume with the shape and atoms relaxed, at 0 K", "program": "dft", "known_error": "In our tests of r²SCAN on three strongly magnetic metals, the net moment's fall with pressure was within 12% of the measured one in two of them, but three times too small in YFe₂, and in 29 crystals whose d ln m/d ln V was 1 or more, another meta-GGA found no magnetic order in half, and typically differed by a factor of two in the rest."}, "notes": ["The remaining notes are on the crystal's structure and ground state.", "r²SCAN leaves the 4f electron of trivalent Ce at the Fermi level, which can make an insulator a metal. A partly filled 4f shell has several states in r²SCAN, and a calculation can end in one that is up to 0.1 eV per atom above the lowest.", "r²SCAN can give a metal moments that are too large, or that the real one lacks, and can choose the wrong order."], "caution": "The crystal's structure or ground state is in some doubt; see the notes after the results.", "structure": {"cell": {"a": 9.586, "b": 11.205, "c": 5.639}, "sites": [["Ce", "8j", 0.2372, 0.3693, 0], ["Co", "4a", 0, 0, 0.25], ["Co", "8j", 0.1168, 0.6353, 0], ["Si", "4b", 0.5, 0, 0.25], ["Si", "8g", 0, 0.2382, 0.25], ["Si", "8j", 0.1472, 0.1059, 0]], "relaxed_in": "r²SCAN", "starting_structure": "a calculated one from the Materials Project"}, "values": {"log_moment_slope_with_log_volume": 6.97, "hydrostatic_bulk_modulus_GPa": 144}, "ground_state": {"method": "r²SCAN", "program": "dft", "energy_above_hull_meV_per_atom": 0, "magnetic_order": "antiferromagnetic", "kind_of_order_is_decided_in_this_method": false}, "notes_on_the_results": {"notes": ["With 2% less and more volume (steps of 0.02 in ln V), and the shape and atoms relaxed, in the same magnetic order, the pressure changes by +3.02 and −2.72 GPa, which is a bulk modulus of 144 GPa. Each 1% of volume changes a by 0.23%, b by 0.35% and c by 0.41%.", "The integral of the spin density's size, which is 0.15 μB per atom, changes by −12.01% when squeezed and by +15.87% when stretched, so d ln m/d ln V is 6.97.", "The remaining notes are on the crystal's structure and ground state.", "The magnetic order is undecided, since the lowest states are too close to rank with confidence."]}, "run_times": {"this_property": ["r²SCAN relaxation in a fixed cell, 7 runs (40 atoms, 180 k-points, spin-polarised): from 18 min (3 steps) to 43 min (6 steps) on 16 vCPUs (Intel Xeon), summing to 3.2 h."]}}